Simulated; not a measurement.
{"material": "amorphous Ta₀.₆Ge₀.₄O₂.₃ on Ge₇Sn", "family": "amorphous insulators on silicon, germanium and other cubic channels", "design": {"channel": "Ge7Sn", "host": "Ta", "guest": "Ge", "share": 0.4, "nitrogen": 0}, "what": "one periodic stack of amorphous Ta₀.₆Ge₀.₄O₂.₃ and Ge₇Sn(001), with two interfaces", "formula": "Sn12Ta24Ge92O108", "method": "A stack is periodic, with two abrupt interfaces on Ge₇Sn(001), and has no native oxide, interlayer, hydrogen or fixed charge. The insulator has just enough extra anions to take the electrons of the faces' cut bonds. The channel is an unstrained, ordered cell of eight atoms, and not a random alloy. The insulator was melted and quenched between the faces by the learned potential PET-MAD, with every mass set to 25 u, under restraints that keep the channel whole, its back bonds free of anions, the anions apart and the film unpolarised. Then r²SCAN relaxed it for up to about eight steps at one k-point, with the channel's inner planes held, and lined up the two sides by the potentials at their atoms. The insulator's edges are medians over 6 cells of the glass alone, which PET-MAD quenched and r²SCAN relaxed. They are from PBE0 with 1/ε∞ of exact exchange, in one snapshot of PET-MAD's zero-point and 300 K vibrations. The channel's edges are HSE06's at r²SCAN's lattice, with the valence edge raised as spin–orbit coupling raises r²SCAN's. The code is our DFT code, but for the channel's lattice and spin–orbit shift and the glass's ε∞, which are VASP's.", "check_against_measurements": {"summary": "This method failed its check, against internal photoemission from one group on 12 channels and photoemission from seven groups on silicon. Between channels, a change in the insulator's conduction edge over the channel's valence edge was 0.68 eV off (root mean square), where 0.5 was allowed and predicting no change gives 0.70. A change of insulator was 0.69 eV off for electrons, against 0.64, and 0.87 for holes, against 0.92. Without silica, both were about twice as far off as predicting no change. Against internal photoemission, the conduction edges of insulators other than silica lay 0.5 eV too low on silicon, on average, and 0.5 eV too high on germanium. Barriers for holes were 0.7 eV too high on average, and Al₂O₃'s and HfO₂'s on silicon 0.9 to 2.3 eV too high. Nine of the alloy channels weren't compared, SiGe among them. The channel's gap, which the barrier for electrons subtracts, is unchecked, as are the density, the permittivity and the bonds.", "properties": {}}, "caveats": ["The potential feels no long-range field, and it sets where the ions near the interface end up, and so the interface's dipole. Melting eight pairs again in r²SCAN moved their mean barriers by up to 0.7 eV, and the standard errors leave that out.", "A stack has a gap if r²SCAN gives it over 0.3 eV at its one k-point. The others are averaged in, and the mean is unsound if they are the majority.", "By our own rule, a cell is partly crystallised if its cations' strongest Bragg peak is over half a perfect crystal's. Glassy ones have 0.15 to 0.4 of it, and some lie between.", "The hybrid's gaps of these glasses can miss those of real films by about 2 eV either way. Silica's is 9.9 eV against a measured 8.9 (Afanas'ev and Stesmans, 2000)."], "caution": "Some of these results are doubtful; see the notes after them.", "this_stack": {"electron_barrier_ev": 1.979, "hole_barrier_ev": 4.259, "r2scan_gap_at_one_k_point_ev": 0.598}, "mean_of_all_stacks": {"electron_barrier_ev": 2.188, "hole_barrier_ev": 4.051, "percent_with_a_gap": 90.0}, "partly_crystallised": false, "strongest_bragg_peak_of_the_cations": 0.169, "mean_atom_of_the_channel_faces": {"bonds_to_insulator_anions": 2.125, "bonds_to_insulator_cations": 0.0, "bonds_along_the_face": 0.0, "share_with_under_four_bonds": 0.0}, "largest_force_left_ev_angstrom": 0.725, "quench_ps": 13.8, "structure_from_learned_potential": {"lattice_angstrom": [[11.592, 0.0, 0.0], [0.0, 11.592, 0.0], [0.0, 0.0, 34.722]], "sites_fractional": [["Ge", 0.978, 0.9453, 0.4211], ["Ge", 0.2797, 0.3096, 0.4186], ["Ge", 0.024, 0.5164, 0.4246], ["Ge", 0.2182, 0.7267, 0.4217], ["Ge", 0.5196, 0.0196, 0.4182], ["Ge", 0.7197, 0.218, 0.4171], ["Ge", 0.5232, 0.4499, 0.4319], ["Ge", 0.747, 0.7877, 0.418], ["Ge", 0.1304, 0.3929, 0.377], ["Sn", 0.3629, 0.1321, 0.3796], ["Ge", 0.1164, 0.8554, 0.3757], ["Sn", 0.3936, 0.632, 0.3847], ["Ge", 0.6222, 0.3607, 0.3749], ["Sn", 0.8994, 0.1275, 0.3845], ["Ge", 0.6298, 0.8951, 0.3728], ["Sn", 0.8624, 0.6204, 0.3832], ["Ge", 0.0097, 0.2606, 0.3361], ["Ge", 0.2396, 0.9919, 0.3362], ["Ge", 0.9913, 0.7406, 0.3341], ["Ge", 0.257, 0.5083, 0.3352], ["Ge", 0.4951, 0.2471, 0.3328], ["Ge", 0.7608, 0.013, 0.3337], ["Ge", 0.5088, 0.7608, 0.3354], ["Ge", 0.7436, 0.494, 0.3359], ["Ge", 0.125, 0.125, 0.2935], ["Ge", 0.375, 0.375, 0.2935], ["Ge", 0.125, 0.625, 0.2935], ["Ge", 0.375, 0.875, 0.2935], ["Ge", 0.625, 0.125, 0.2935], ["Ge", 0.875, 0.375, 0.2935], ["Ge", 0.625, 0.625, 0.2935], ["Ge", 0.875, 0.875, 0.2935], ["Ge", 0.0041, 0.9959, 0.2532], ["Ge", 0.2459, 0.2541, 0.2532], ["Ge", 0.0041, 0.4959, 0.2532], ["Ge", 0.2459, 0.7541, 0.2532], ["Ge", 0.5041, 0.9959, 0.2532], ["Ge", 0.7459, 0.2541, 0.2532], ["Ge", 0.5041, 0.4959, 0.2532], ["Ge", 0.7459, 0.7541, 0.2532], ["Ge", 0.125, 0.375, 0.21], ["Sn", 0.375, 0.125, 0.21], ["Ge", 0.125, 0.875, 0.21], ["Sn", 0.375, 0.625, 0.21], ["Ge", 0.625, 0.375, 0.21], ["Sn", 0.875, 0.125, 0.21], ["Ge", 0.625, 0.875, 0.21], ["Sn", 0.875, 0.625, 0.21], ["Ge", 0.0041, 0.2541, 0.1669], ["Ge", 0.2459, 0.9959, 0.1669], ["Ge", 0.0041, 0.7541, 0.1669], ["Ge", 0.2459, 0.4959, 0.1669], ["Ge", 0.5041, 0.2541, 0.1669], ["Ge", 0.7459, 0.9959, 0.1669], ["Ge", 0.5041, 0.7541, 0.1669], ["Ge", 0.7459, 0.4959, 0.1669], ["Ge", 0.125, 0.125, 0.1266], ["Ge", 0.375, 0.375, 0.1266], ["Ge", 0.125, 0.625, 0.1266], ["Ge", 0.375, 0.875, 0.1266], ["Ge", 0.625, 0.125, 0.1266], ["Ge", 0.875, 0.375, 0.1266], ["Ge", 0.625, 0.625, 0.1266], ["Ge", 0.875, 0.875, 0.1266], ["Ge", 0.9972, 0.0036, 0.0881], ["Ge", 0.2464, 0.2508, 0.085], ["Ge", 0.0073, 0.4995, 0.0834], ["Ge", 0.2436, 0.7566, 0.0869], ["Ge", 0.5106, 0.9923, 0.0846], ["Ge", 0.7418, 0.256, 0.0864], ["Ge", 0.5065, 0.4969, 0.0863], ["Ge", 0.7485, 0.7523, 0.0823], ["Ge", 0.1303, 0.3742, 0.0411], ["Sn", 0.3803, 0.1224, 0.0424], ["Ge", 0.1129, 0.8817, 0.0476], ["Sn", 0.3847, 0.6399, 0.0425], ["Ge", 0.6304, 0.3802, 0.0424], ["Sn", 0.8673, 0.1256, 0.0435], ["Ge", 0.6308, 0.877, 0.037], ["Sn", 0.8894, 0.6355, 0.0365], ["Ge", 0.9811, 0.2725, 0.0019], ["Ge", 0.244, 0.9841, 0.004], ["Ge", 0.9967, 0.7979, 0.9945], ["Ge", 0.2894, 0.469, 0.003], ["Ge", 0.4921, 0.2722, 0.0009], ["Ge", 0.7751, 0.9861, 0.9919], ["Ge", 0.4708, 0.8038, 0.99], ["Ge", 0.7767, 0.4761, 0.9988], ["O", 0.2535, 0.0302, 0.524], ["O", 0.3162, 0.8564, 0.9852], ["O", 0.1625, 0.0269, 0.5995], ["Ge", 0.2435, 0.4244, 0.9138], ["Ta", 0.4523, 0.3839, 0.7475], ["O", 0.2921, 0.3604, 0.7331], ["O", 0.785, 0.4048, 0.5274], ["O", 0.7541, 0.1138, 0.8676], ["O", 0.2076, 0.6416, 0.8254], ["O", 0.0089, 0.7106, 0.691], ["Ta", 0.2645, 0.7727, 0.857], ["O", 0.3917, 0.947, 0.7581], ["Ta", 0.8643, 0.1707, 0.6964], ["O", 0.9532, 0.2243, 0.655], ["O", 0.5076, 0.7373, 0.7388], ["O", 0.5285, 0.9058, 0.956], ["Ge", 0.0074, 0.534, 0.8732], ["O", 0.8268, 0.3842, 0.7866], ["O", 0.0986, 0.7837, 0.9562], ["O", 0.246, 0.1294, 0.7538], ["O", 0.5399, 0.2252, 0.8741], ["O", 0.0682, 0.2392, 0.589], ["O", 0.2517, 0.5227, 0.953], ["O", 0.6152, 0.123, 0.4383], ["O", 0.6692, 0.1857, 0.7991], ["O", 0.7083, 0.9292, 0.6075], ["O", 0.9934, 0.7424, 0.8019], ["O", 0.2141, 0.6506, 0.0058], ["Ta", 0.1025, 0.1503, 0.4669], ["O", 0.4731, 0.4874, 0.7056], ["O", 0.1976, 0.0353, 0.9582], ["O", 0.4316, 0.1195, 0.823], ["O", 0.7365, 0.0691, 0.95], ["O", 0.8899, 0.809, 0.5786], ["O", 0.3645, 0.8724, 0.89], ["Ta", 0.2488, 0.7071, 0.9563], ["O", 0.4522, 0.9693, 0.4641], ["Ge", 0.5046, 0.6318, 0.5682], ["O", 0.8966, 0.0701, 0.5905], ["O", 0.5296, 0.6032, 0.4368], ["O", 0.704, 0.6949, 0.5337], ["O", 0.0072, 0.5063, 0.8202], ["O", 0.5924, 0.711, 0.8095], ["O", 0.5671, 0.2986, 0.5993], ["O", 0.0377, 0.9955, 0.4654], ["O", 0.7722, 0.063, 0.6796], ["Ta", 0.1777, 0.146, 0.5621], ["O", 0.1236, 0.6232, 0.4418], ["Ta", 0.2325, 0.9396, 0.6408], ["O", 0.5394, 0.7709, 0.5875], ["O", 0.419, 0.6945, 0.9577], ["O", 0.9789, 0.1129, 0.7295], ["Ta", 0.4509, 0.5736, 0.6595], ["Ge", 0.254, 0.9746, 0.7403], ["O", 0.7221, 0.524, 0.953], ["Ge", 0.9244, 0.2143, 0.6059], ["O", 0.3572, 0.3865, 0.8839], ["O", 0.3799, 0.333, 0.7975], ["O", 0.2493, 0.6758, 0.9011], ["Ta", 0.6687, 0.6876, 0.8546], ["Ta", 0.6903, 0.3124, 0.7667], ["O", 0.5961, 0.5075, 0.5637], ["Ge", 0.9881, 0.9906, 0.759], ["O", 0.2425, 0.8115, 0.724], ["Ta", 0.1729, 0.6938, 0.7003], ["Ta", 0.498, 0.8423, 0.7823], ["O", 0.5444, 0.2619, 0.7359], ["O", 0.1281, 0.8516, 0.8537], ["O", 0.4123, 0.5788, 0.6043], ["Ta", 0.6463, 0.1686, 0.918], ["O", 0.2144, 0.2428, 0.8295], ["Ge", 0.0932, 0.6325, 0.7941], ["Ta", 0.5843, 0.0939, 0.8363], ["O", 0.5256, 0.0556, 0.5822], ["O", 0.3762, 0.7978, 0.8166], ["O", 0.2924, 0.6051, 0.6761], ["O", 0.8878, 0.8926, 0.9754], ["O", 0.0038, 0.2138, 0.4333], ["Ge", 0.8728, 0.507, 0.5001], ["O", 0.8642, 0.8611, 0.4402], ["Ta", 0.3603, 0.2414, 0.8557], ["Ge", 0.6763, 0.3401, 0.4985], ["O", 0.9336, 0.9059, 0.6509], ["O", 0.1275, 0.9448, 0.7674], ["O", 0.0209, 0.1892, 0.9617], ["Ta", 0.4967, 0.2048, 0.5663], ["O", 0.5951, 0.7798, 0.8908], ["O", 0.7931, 0.5758, 0.5989], ["O", 0.7642, 0.5698, 0.4715], ["Ta", 0.6947, 0.4437, 0.6016], ["O", 0.606, 0.487, 0.6423], ["O", 0.9057, 0.8864, 0.736], ["O", 0.5651, 0.0244, 0.8918], ["O", 0.2411, 0.0094, 0.6888], ["Ge", 0.5037, 0.892, 0.9066], ["O", 0.3287, 0.2186, 0.5667], ["Ge", 0.8582, 0.9315, 0.6079], ["O", 0.1296, 0.4586, 0.8836], ["Ta", 0.2285, 0.2717, 0.7747], ["O", 0.8936, 0.4586, 0.8925], ["O", 0.3732, 0.4239, 0.4344], ["O", 0.945, 0.2509, 0.8383], ["O", 0.6538, 0.7796, 0.4606], ["O", 0.0061, 0.6788, 0.8834], ["O", 0.7254, 0.3097, 0.9146], ["O", 0.1327, 0.6049, 0.747], ["O", 0.5464, 0.2101, 0.9573], ["Ge", 0.9027, 0.8173, 0.6914], ["O", 0.5837, 0.9424, 0.8191], ["Ge", 0.8273, 0.6797, 0.5625], ["O", 0.0378, 0.1085, 0.8882], ["O", 0.5579, 0.9254, 0.6665], ["O", 0.5908, 0.4364, 0.7768], ["O", 0.251, 0.8084, 0.4656], ["Ge", 0.9639, 0.3572, 0.8045], ["O", 0.2253, 0.2629, 0.4637], ["O", 0.9285, 0.6053, 0.5337], ["O", 0.5847, 0.2382, 0.5223], ["O", 0.0757, 0.1743, 0.5204], ["O", 0.1789, 0.7959, 0.6495], ["O", 0.5745, 0.4442, 0.483], ["O", 0.4828, 0.6576, 0.5191], ["O", 0.7704, 0.2853, 0.7196], ["Ta", 0.5482, 0.9128, 0.6128], ["O", 0.7602, 0.765, 0.6906], ["O", 0.811, 0.3153, 0.6017], ["O", 0.6708, 0.533, 0.8741], ["O", 0.2889, 0.1539, 0.8935], ["O", 0.8163, 0.7338, 0.8484], ["O", 0.9158, 0.9268, 0.8652], ["Ge", 0.9723, 0.7936, 0.8507], ["O", 0.5248, 0.707, 0.6662], ["O", 0.1933, 0.3051, 0.9393], ["Ta", 0.6104, 0.8182, 0.7049], ["Ta", 0.2972, 0.9579, 0.4772], ["O", 0.9231, 0.0435, 0.8007], ["Ta", 0.1437, 0.153, 0.9265], ["O", 0.881, 0.3739, 0.9822], ["O", 0.3766, 0.9218, 0.6204], ["Ta", 0.6218, 0.6446, 0.4865], ["O", 0.3928, 0.3711, 0.9815], ["O", 0.9802, 0.4544, 0.4703], ["O", 0.6258, 0.9131, 0.7463], ["Ta", 0.9107, 0.088, 0.8529], ["Ge", 0.7515, 0.4568, 0.909], ["O", 0.234, 0.0515, 0.4406], ["O", 0.0723, 0.3294, 0.7712], ["O", 0.759, 0.2883, 0.4612]]}, "structure_after_r2scan": {"lattice_angstrom": [[11.592, 0.0, 0.0], [0.0, 11.592, 0.0], [0.0, 0.0, 34.722]], "sites_fractional": [["Ge", 0.9771, 0.9446, 0.4198], ["Ge", 0.2895, 0.2987, 0.4192], ["Ge", 0.0261, 0.5104, 0.4242], ["Ge", 0.2217, 0.7182, 0.4174], ["Ge", 0.5208, 0.0118, 0.4161], ["Ge", 0.7211, 0.2124, 0.4185], ["Ge", 0.5009, 0.472, 0.4144], ["Ge", 0.7482, 0.7775, 0.4208], ["Ge", 0.1329, 0.3833, 0.3791], ["Sn", 0.3667, 0.1262, 0.378], ["Ge", 0.1171, 0.8555, 0.3758], ["Sn", 0.3801, 0.6163, 0.3756], ["Ge", 0.6288, 0.3562, 0.3753], ["Sn", 0.8928, 0.1208, 0.3828], ["Ge", 0.6288, 0.88, 0.3742], ["Sn", 0.8624, 0.6148, 0.3843], ["Ge", 0.0082, 0.2558, 0.3361], ["Ge", 0.2384, 0.9904, 0.3352], ["Ge", 0.9912, 0.7399, 0.3344], ["Ge", 0.2439, 0.4988, 0.3323], ["Ge", 0.4986, 0.2476, 0.3326], ["Ge", 0.7543, 0.0052, 0.334], ["Ge", 0.5039, 0.7553, 0.334], ["Ge", 0.7446, 0.491, 0.3351], ["Ge", 0.125, 0.125, 0.2935], ["Ge", 0.375, 0.375, 0.2935], ["Ge", 0.125, 0.625, 0.2935], ["Ge", 0.375, 0.875, 0.2935], ["Ge", 0.625, 0.125, 0.2935], ["Ge", 0.875, 0.375, 0.2935], ["Ge", 0.625, 0.625, 0.2935], ["Ge", 0.875, 0.875, 0.2935], ["Ge", 0.0041, 0.9959, 0.2532], ["Ge", 0.2459, 0.2541, 0.2532], ["Ge", 0.0041, 0.4959, 0.2532], ["Ge", 0.2459, 0.7541, 0.2532], ["Ge", 0.5041, 0.9959, 0.2532], ["Ge", 0.7459, 0.2541, 0.2532], ["Ge", 0.5041, 0.4959, 0.2532], ["Ge", 0.7459, 0.7541, 0.2532], ["Ge", 0.125, 0.375, 0.21], ["Sn", 0.375, 0.125, 0.21], ["Ge", 0.125, 0.875, 0.21], ["Sn", 0.375, 0.625, 0.21], ["Ge", 0.625, 0.375, 0.21], ["Sn", 0.875, 0.125, 0.21], ["Ge", 0.625, 0.875, 0.21], ["Sn", 0.875, 0.625, 0.21], ["Ge", 0.0041, 0.2541, 0.1669], ["Ge", 0.2459, 0.9959, 0.1669], ["Ge", 0.0041, 0.7541, 0.1669], ["Ge", 0.2459, 0.4959, 0.1669], ["Ge", 0.5041, 0.2541, 0.1669], ["Ge", 0.7459, 0.9959, 0.1669], ["Ge", 0.5041, 0.7541, 0.1669], ["Ge", 0.7459, 0.4959, 0.1669], ["Ge", 0.125, 0.125, 0.1266], ["Ge", 0.375, 0.375, 0.1266], ["Ge", 0.125, 0.625, 0.1266], ["Ge", 0.375, 0.875, 0.1266], ["Ge", 0.625, 0.125, 0.1266], ["Ge", 0.875, 0.375, 0.1266], ["Ge", 0.625, 0.625, 0.1266], ["Ge", 0.875, 0.875, 0.1266], ["Ge", 0.0003, 0.0005, 0.0884], ["Ge", 0.2467, 0.2506, 0.0853], ["Ge", 0.0086, 0.4989, 0.0835], ["Ge", 0.2491, 0.7494, 0.0863], ["Ge", 0.5124, 0.9918, 0.0852], ["Ge", 0.7445, 0.2525, 0.0865], ["Ge", 0.5121, 0.4942, 0.087], ["Ge", 0.7485, 0.7522, 0.0824], ["Ge", 0.1359, 0.3776, 0.0413], ["Sn", 0.3818, 0.1214, 0.0427], ["Ge", 0.1166, 0.8764, 0.0485], ["Sn", 0.3963, 0.6323, 0.0444], ["Ge", 0.6343, 0.3773, 0.0422], ["Sn", 0.8735, 0.1252, 0.044], ["Ge", 0.6276, 0.8735, 0.0372], ["Sn", 0.8913, 0.6356, 0.036], ["Ge", 0.9877, 0.2723, 0.0041], ["Ge", 0.2475, 0.9789, 0.0059], ["Ge", 0.9999, 0.7995, 0.9948], ["Ge", 0.2881, 0.4796, 0.0037], ["Ge", 0.4898, 0.2753, 0.0021], ["Ge", 0.7762, 0.9834, 0.9959], ["Ge", 0.4678, 0.7916, 0.9917], ["Ge", 0.7829, 0.4724, 0.9987], ["O", 0.2563, 0.0132, 0.524], ["O", 0.3155, 0.8506, 0.9865], ["O", 0.1684, 0.0058, 0.5984], ["Ge", 0.2519, 0.4175, 0.9142], ["Ta", 0.4689, 0.394, 0.749], ["O", 0.3109, 0.3656, 0.7336], ["O", 0.8079, 0.386, 0.528], ["O", 0.762, 0.103, 0.8682], ["O", 0.2192, 0.6312, 0.825], ["O", 0.0243, 0.6862, 0.6898], ["Ta", 0.2734, 0.7659, 0.8557], ["O", 0.4057, 0.9397, 0.757], ["Ta", 0.86, 0.1262, 0.699], ["O", 0.9397, 0.1729, 0.6555], ["O", 0.5349, 0.7503, 0.7343], ["O", 0.5308, 0.8915, 0.9568], ["Ge", 0.0162, 0.5199, 0.8724], ["O", 0.8419, 0.3669, 0.7821], ["O", 0.0978, 0.7923, 0.9549], ["O", 0.2721, 0.1288, 0.7504], ["O", 0.5461, 0.2153, 0.8749], ["O", 0.0686, 0.2093, 0.5911], ["O", 0.2549, 0.5194, 0.9513], ["O", 0.6164, 0.1135, 0.4364], ["O", 0.6752, 0.1741, 0.7992], ["O", 0.7169, 0.8972, 0.6173], ["O", 0.0024, 0.7287, 0.8027], ["O", 0.1932, 0.6394, 0.0011], ["Ta", 0.1087, 0.142, 0.4665], ["O", 0.496, 0.5077, 0.7117], ["O", 0.2051, 0.0325, 0.9597], ["O", 0.4417, 0.1119, 0.8232], ["O", 0.7361, 0.0656, 0.9533], ["O", 0.8996, 0.7781, 0.5852], ["O", 0.3758, 0.8671, 0.8869], ["Ta", 0.2433, 0.7054, 0.9559], ["O", 0.4564, 0.959, 0.4616], ["Ge", 0.5511, 0.6282, 0.5683], ["O", 0.8926, 0.0391, 0.5892], ["O", 0.5566, 0.5986, 0.4369], ["O", 0.7015, 0.6644, 0.5473], ["O", 0.0171, 0.4926, 0.8191], ["O", 0.602, 0.7004, 0.8076], ["O", 0.5692, 0.2778, 0.6069], ["O", 0.0369, 0.9912, 0.4645], ["O", 0.7686, 0.0062, 0.6904], ["Ta", 0.1878, 0.1269, 0.5616], ["O", 0.1205, 0.6235, 0.4388], ["Ta", 0.2355, 0.9267, 0.6415], ["O", 0.5367, 0.7786, 0.5825], ["O", 0.4133, 0.6912, 0.9565], ["O", 0.9827, 0.0948, 0.7325], ["Ta", 0.4858, 0.5874, 0.6615], ["Ge", 0.2681, 0.9717, 0.7402], ["O", 0.7347, 0.5191, 0.9517], ["Ge", 0.9254, 0.1817, 0.6055], ["O", 0.3654, 0.3786, 0.884], ["O", 0.3932, 0.3324, 0.7982], ["O", 0.2505, 0.6755, 0.9], ["Ta", 0.677, 0.6794, 0.8534], ["Ta", 0.6989, 0.2971, 0.7662], ["O", 0.6122, 0.4752, 0.5695], ["Ge", 0.0071, 0.9748, 0.7624], ["O", 0.2418, 0.8066, 0.7263], ["Ta", 0.1904, 0.6831, 0.7006], ["Ta", 0.5121, 0.8352, 0.7819], ["O", 0.5541, 0.2703, 0.7332], ["O", 0.1351, 0.8409, 0.8522], ["O", 0.457, 0.5844, 0.6076], ["Ta", 0.6479, 0.1624, 0.921], ["O", 0.228, 0.2327, 0.8272], ["Ge", 0.1036, 0.6204, 0.7942], ["Ta", 0.5924, 0.0835, 0.8382], ["O", 0.5409, 0.0385, 0.5856], ["O", 0.3867, 0.7858, 0.8138], ["O", 0.322, 0.6113, 0.6776], ["O", 0.8868, 0.8913, 0.9775], ["O", 0.0173, 0.2106, 0.4324], ["Ge", 0.89, 0.4938, 0.5028], ["O", 0.864, 0.8607, 0.4388], ["Ta", 0.3685, 0.2327, 0.8565], ["Ge", 0.688, 0.3324, 0.5011], ["O", 0.9515, 0.895, 0.6533], ["O", 0.151, 0.9557, 0.773], ["O", 0.0272, 0.1872, 0.9635], ["Ta", 0.5077, 0.1893, 0.5705], ["O", 0.6017, 0.7693, 0.8899], ["O", 0.8084, 0.5421, 0.606], ["O", 0.7899, 0.5744, 0.4771], ["Ta", 0.7016, 0.4165, 0.6081], ["O", 0.6191, 0.4757, 0.6492], ["O", 0.9469, 0.8606, 0.7377], ["O", 0.5725, 0.0161, 0.8938], ["O", 0.2424, 0.9999, 0.6893], ["Ge", 0.5114, 0.8806, 0.9075], ["O", 0.3379, 0.1967, 0.5691], ["Ge", 0.8653, 0.9042, 0.6112], ["O", 0.141, 0.4472, 0.8817], ["Ta", 0.2476, 0.2678, 0.7732], ["O", 0.9036, 0.4396, 0.8908], ["O", 0.3953, 0.3916, 0.44], ["O", 0.9548, 0.2331, 0.8345], ["O", 0.6683, 0.7634, 0.4648], ["O", 0.0093, 0.6643, 0.8835], ["O", 0.7301, 0.3015, 0.9149], ["O", 0.1474, 0.5927, 0.7476], ["O", 0.5459, 0.2107, 0.9582], ["Ge", 0.9251, 0.7985, 0.6926], ["O", 0.5884, 0.931, 0.8222], ["Ge", 0.8375, 0.6475, 0.57], ["O", 0.0406, 0.1046, 0.8898], ["O", 0.556, 0.9416, 0.6708], ["O", 0.609, 0.4246, 0.7807], ["O", 0.2607, 0.7965, 0.4613], ["Ge", 0.977, 0.3427, 0.802], ["O", 0.2352, 0.2493, 0.4637], ["O", 0.9408, 0.5852, 0.5397], ["O", 0.595, 0.2349, 0.5278], ["O", 0.0887, 0.169, 0.5207], ["O", 0.1862, 0.7818, 0.6508], ["O", 0.6024, 0.4435, 0.485], ["O", 0.5013, 0.635, 0.5208], ["O", 0.7744, 0.2491, 0.7192], ["Ta", 0.553, 0.8979, 0.6171], ["O", 0.7799, 0.7607, 0.6936], ["O", 0.8134, 0.2838, 0.6027], ["O", 0.6853, 0.5251, 0.8729], ["O", 0.2923, 0.149, 0.8934], ["O", 0.8231, 0.7301, 0.8476], ["O", 0.9272, 0.9147, 0.8686], ["Ge", 0.9797, 0.782, 0.8515], ["O", 0.5605, 0.7254, 0.6613], ["O", 0.1996, 0.2993, 0.9395], ["Ta", 0.6406, 0.8463, 0.7052], ["Ta", 0.3035, 0.9436, 0.4762], ["O", 0.9306, 0.017, 0.803], ["Ta", 0.1465, 0.1484, 0.9286], ["O", 0.8882, 0.3712, 0.9826], ["O", 0.3821, 0.908, 0.6244], ["Ta", 0.6294, 0.6155, 0.4854], ["O", 0.39, 0.3734, 0.983], ["O", 0.996, 0.4478, 0.471], ["O", 0.6453, 0.921, 0.7516], ["Ta", 0.9181, 0.0746, 0.8542], ["Ge", 0.7621, 0.4475, 0.9085], ["O", 0.2373, 0.038, 0.4409], ["O", 0.0893, 0.3207, 0.7697], ["O", 0.7637, 0.2672, 0.4641]]}, "definitions": "The barrier for holes is the channel's valence edge less the insulator's, and that for electrons is the insulator's conduction edge less the channel's. By our own rule, the glass's valence edge passes over one filled level for every 20 anions, which in oxides usually puts it 0.2 to 0.7 eV under the highest, and with nitrogen can put it further. Its conduction edge passes over up to as many empty levels that are spread over fewer than ten atoms.", "notes_on_the_results": {"caveats": ["The channel has next to no gap in this calculation, and any that the real one has would lower the barrier for electrons."]}, "run_times": ["r²SCAN and HSE06 on the channel's crystal in our DFT code (8 atoms): 55 s on 16 vCPUs (Intel Xeon).", "melt, quench and vibrations of the glass with PET-MAD, 6 runs (99 atoms): 1,919 to 2,270 s each on 4 vCPUs (AMD EPYC).", "r²SCAN relaxation of the glass in our DFT code, 6 runs (99 atoms): 188 to 647 s each on 16 vCPUs (AMD EPYC, Intel Xeon).", "levels of the glass in our DFT code, once with HSE06 and twice with dielectric-dependent PBE0, 6 runs (99 atoms): 262 to 554 s each on 16 vCPUs (AMD EPYC, Intel Xeon).", "melt and quench of the insulator on the channel with PET-MAD, 10 runs (236 atoms): 943 to 2,029 s each on 16 vCPUs (AMD EPYC).", "r²SCAN relaxation of the stack in our DFT code, 10 runs (236 atoms): 318 to 1,312 s each on 16 vCPUs (AMD EPYC, Intel Xeon)."]}